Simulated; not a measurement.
{"formula": "CuBC4N4", "space_group": "P-43m", "property": "refractive index and optical absorption", "method": {"name": "r²SCAN by independent particles, moved to HSE06's gap, without excitons, local fields, phonons or spin–orbit coupling", "program": "dft", "known_error": "In our tests on 54 crystals with direct gaps over 1.2 eV, it missed the refractive index measured below the gap by 3% on average, while Abbe numbers were about a quarter too high, and absorption near the edge was often only half the measured."}, "notes": ["Coordinates of k are in the reciprocal axes of the conventional cell.", "The remaining notes are on the crystal's structure and ground state.", "The gap in r²SCAN is typically 20 to 30% too narrow, by our tests."], "caution": "Some of these results are doubtful; see the notes after them.", "structure": {"cell": {"a": 5.385}, "sites": [["Cu", "1a", 0, 0, 0], ["B", "1b", 0.5, 0.5, 0.5], ["C", "4e", 0.3303, 0.3303, 0.3303], ["N", "4e", 0.2067, 0.2067, 0.2067]], "relaxed_in": "r²SCAN", "starting_structure": "a measured one from the Crystallography Open Database"}, "values": {"refractive_index_at_long_wavelengths": 1.75, "electronic_permittivity": 3.07, "refractive_index_at_589_nm": 1.8, "abbe_number": 22, "onset_of_direct_absorption_at_1_per_μm_eV": 4.99, "onset_above_band_gap_eV": 0.15, "onset_of_direct_absorption_at_10_per_μm_eV": 4.99, "direct_absorption_at_589_nm_per_μm": 0, "efficiency_of_an_ideal_solar_cell_0.5_μm_thick_by_direct_absorption_percent": 0.0}, "ground_state": {"method": "r²SCAN", "program": "dft", "energy_above_hull_meV_per_atom": 492, "magnetic_order": "none"}, "notes_on_the_results": {"notes": ["Every transition is moved up by 1.39 eV, which makes the least direct gap 4.99 eV, as in HSE06. The band gap in HSE06 is 4.83 eV, and without phonons nothing is absorbed between the two.", "The transition across r²SCAN's least direct gap, at a point near k = (0.34, 0.23, 0), is weak: its Kane energy 2|p|²/m is 0.40 eV, as a mean over polarisations. No transition at that point up to 3.0 eV higher has a mean Kane energy of 1 eV. But absorption is strong just above that gap, so the transition across the least direct gap doesn't describe the edge.", "Up to 12 eV, the mean ε₂, smoothed, has 6 peaks, of which the lowest in energy and the most prominent are 6.4 at 5.6 eV, 3.7 at 6.3 eV, 6.4 at 9.3 eV and 2.5 at 11.3 eV.", "Spin–orbit coupling, which is left out, narrows the band gap by 0.07 eV, and may move the onsets by as much.", "The onsets share the error of HSE06's gap. In our tests on crystals other than halides to which it gave 4 to 6 eV, HSE06 missed 14 measured band gaps by 0.4 eV on average, nearly always too narrow, and 28 edges of absorption by as much, either way."]}, "run_times": {"this_property": ["HSE06 single point with band energies (10 atoms, 32 k-points, bands at 2 k-points): 15 s on 16 vCPUs (AMD EPYC).", "r²SCAN single point with independent-particle optics, 2 runs (10 atoms, 108 k-points): 7 s (1 k-point for the optics, 19 empty bands) and 21 s (33 empty bands) on 4 vCPUs (AMD EPYC).", "Together these used 5.9 vCPU-minutes."]}}